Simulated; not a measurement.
{"title": "On fluorinated α-Al₂O₃(0001), with 15.3 F per nm², Ga(NMe₂)₃ hands one NMe₂ to one Al atom, and leaves with one of the surface's halogen atoms", "sort": "barrier of a ligand exchange", "process": "A model of a step in thermal atomic layer etching. Materials and reagents are varied systematically, so this pair needn't be a known or workable etch.", "equation": "F* + Ga(NMe₂)₃ → NMe₂* + GaF(NMe₂)₂", "notation": "A star marks what is bound to the surface. Each gas is the one written molecule, though some would condense or form dimers, as those of Al and Ga do strongly. NMe₂ is dimethylamide.", "surface": "fluorinated α-Al₂O₃(0001), with 15.3 F per nm². The reacting atom is one of the top Al atoms, chosen for its bonds to F. It starts with 3 O and 3 F as neighbours, of which no F is terminal. Only paths that hand the ligand to that atom were searched.", "series": [{"series": "On fluorides and fluorinated surfaces, Ga(NMe₂)₃ hands one NMe₂ to a metal atom, and leaves with one of the surface's halogen atoms", "what_changes": "the surface", "here": "fluorinated α-Al₂O₃(0001), with 15.3 F per nm²"}, {"series": "On surfaces of Al₂O₃ that end in a halide, Ga(NMe₂)₃ hands one NMe₂ to a metal atom, and leaves with one of the surface's halogen atoms", "what_changes": "the face or the site", "here": "fluorinated α-Al₂O₃(0001), with 15.3 F per nm²"}, {"series": "On fluorinated α-Al₂O₃(0001), with 15.3 F per nm², a reagent hands one NMe₂ to one Al atom, and leaves with one of the surface's halogen atoms", "what_changes": "the reagent", "here": "Ga(NMe₂)₃"}, {"series": "On fluorinated α-Al₂O₃(0001), with 15.3 F per nm², M(NMe₂)₃ hands one NMe₂ to one Al atom, and leaves with one of the surface's halogen atoms", "what_changes": "the central atom M", "here": "Ga"}, {"series": "On fluorinated α-Al₂O₃(0001), with 15.3 F per nm², GaL₃ hands one L to one Al atom, and leaves with one of the surface's halogen atoms", "what_changes": "the ligand L", "here": "NMe₂"}], "method": {"slab": "The slab was cut from the bulk crystal, with 4 Al–O₃–Al layers, of which the lowest is held. Each outer Al and its three O were replaced by three F. Its back has the same ending, which is held too. For this record DFT relaxed all but the 28 held atoms of the slab's 126 (Al₄₂O₄₂F₄₂), in a periodic cell of 12.58 by 12.58 Å at 120° (1.37 nm²) that is 25 Å high.", "dft": "Plane-wave PAW DFT, with a cutoff of 570 eV (around which the plane waves fade out), the Γ point alone, Gaussian smearing of 0.02 eV and a dipole correction. Each gas is one molecule in a box, at the same cutoff. Structures were converged on r²SCAN+rVV10's own forces, to 0.03 eV/Å unless a doubt says otherwise, by our optimiser, in which a learned potential only chooses the next point. Each energy is then a single point with a search for lower electronic states, magnetic ones included. The values in HSE06-D3(BJ), rev-vdW-DF2, RPBE and ωB97M-V are such single points on r²SCAN+rVV10's structures, and not those methods' own minima or saddles. RPBE has no dispersion term, so can put a state that dispersion binds, as it does a large adsorbed molecule, far too high.", "search": "Paths were searched with the potential PET-MAD (PET-MAD-S 1.6, learned from r²SCAN without spin), with D3(BJ) added. From 48 choices of reacting atoms it relaxed 210 poses with the bonds half made, tried to climb from 42 of them to saddles, and drove the bonds from 20 other starts, and found 36 paths, repeats included. The choices were of these sorts: Ga goes to a bridging F of the same Al atom; Ga goes to a bridging F that isn't bonded to that Al atom. 3 of the lowest paths were then tried in DFT. The record gives one that runs downhill from the gas if there is one, and otherwise the lowest, preferring those without side reactions. A lower path, or another reaction altogether, may exist. Any barrier between the gas and the path's start wasn't searched for in DFT. Where a path's products lie above its saddle, it was ranked mostly by their energy in the potential. The potential also searched for deeper bound states, from about 30 starts in which the ligand had already passed. In r²SCAN+rVV10, none had a rise to the products over 0.1 eV above the path's largest.", "warnings": "The optimiser's points go through the program's interface for dynamics, which can warn of a trajectory's energy whenever the search jumps to an unrelated structure. A real change of electronic state at a given structure shows against its single point, and is then listed as a doubt."}, "known_errors": ["This sort missed our check against the temperatures at which chlorosilanes begin to exchange Cl for F on fluoride powders, which tests only an order. Over 14 cases, the path's highest point over the free reagent in r²SCAN+rVV10 put 16 of 22 like pairs (73%) in the measured order, where the mark was 75% and chance gives 50%. No other reagent or sort of surface was tested. Si(CH₃)₄, which doesn't react, lay above SiCl₄ on 5 of the 5 fluorides that have both values, where the mark was 5 of 6. No single step's measured barrier was found.", "A search with twice the effort and another seed led DFT to a highest saddle or a product over 0.1 eV lower in 8 of 28 repeated cases (by up to 1.19 eV), and to another sort of outcome in 3. On bare oxides alone, it found a lower one in 4 of 7. A finer k-mesh changed 14 cases' energies by 0.003 eV on average (0.4% of their mean size), and by at most 0.01.", "Molecules and crystals passed our check of the changes between like cases, against measured or tabulated enthalpies, which include the vibrations that these energies lack. r²SCAN+rVV10's mean errors, with their shares of the enthalpies' mean size, were 0.17 eV (5%) for 19 sublimations of halides, 0.10 eV (9%) for 13 gaseous dimers and adducts, 0.31 eV (33%) for 9 gas reactions that each exchange two to four F for Cl (half of it from InF₃ alone) and 0.33 eV (35%) for 4 reactions that form gaseous acetylacetonates. In the first two groups its values mostly lie above the enthalpies. On r²SCAN+rVV10's structures the four shares were 4, 8, 50 and 52% in HSE06-D3(BJ); 11, 10, 39 and 46% in rev-vdW-DF2; 43, 42, 41 and 53% in RPBE; 4, 5, 35 and 24% in ωB97M-V.", "Energies are electronic ones, extrapolated to no smearing, with no zero-point, thermal or entropy terms and no spin–orbit coupling. They hold for this slab and coverage, and the slab's size wasn't varied for this case."], "doubts": ["Its metal atoms are sixfold, under a closed layer of bridging F, so it's probably far less reactive than a rough fluorinated surface.", "Some of these results are doubtful; see the notes after them."], "reacting_bonds": {"site_and_mechanism": "Ga goes to a bridging F of the same Al atom", "bonds_to_form": ["N146–Al104", "Ga127–F116"], "bonds_to_break": ["Ga127–N146"], "bonds_free_to_break_or_stay": ["F116–Al96", "F116–Al104"]}, "outcome": "No saddle was found on this path. The atoms were dragged into the product's bonding, and fell out of it when they were let go. So as far as it was followed, the step needs only the rise to the products apart. The rest of the way to the gas wasn't calculated.", "values": [{"quantity": "rise with no saddle", "definition": "The energy of the products apart less that of the adsorbed complex. r²SCAN+rVV10 found no saddle on the way. The other methods didn't test for one.", "eV": {"r²SCAN+rVV10": 3.47, "HSE06-D3(BJ)": 3.47, "rev-vdW-DF2": 2.96, "RPBE": 1.35, "ωB97M-V": 3.4}, "agreement": "The slab's 4 methods with dispersion span 0.51 eV, or 15% of r²SCAN+rVV10's value."}, {"quantity": "largest rise", "definition": "Each method's own largest rise from one state to a later one, between the reactants and the products, among the states that it calculated. In r²SCAN+rVV10 it's from the adsorbed complex to the products apart.", "eV": {"r²SCAN+rVV10": 3.47, "HSE06-D3(BJ)": 3.47, "rev-vdW-DF2": 2.96, "RPBE": 1.85, "ωB97M-V": 3.4}, "agreement": "The slab's 4 methods with dispersion span 0.51 eV, or 15% of r²SCAN+rVV10's value."}, {"quantity": "adsorption energy", "definition": "The energy of the adsorbed complex less that of the reactants apart. It's negative where the gas binds, before it reacts. Only places near the reacting sites were searched.", "eV": {"r²SCAN+rVV10": -0.65, "HSE06-D3(BJ)": -0.79, "rev-vdW-DF2": -0.54, "RPBE": 0.5, "ωB97M-V": -0.72}, "agreement": "The slab's 4 methods with dispersion agree on the sign, and span 0.25 eV, or 38% of r²SCAN+rVV10's value. RPBE, without dispersion, has the opposite sign to r²SCAN+rVV10."}, {"quantity": "reaction energy", "definition": "The energy of the products apart less that of the reactants apart. It's negative where the step releases energy. The surface after was relaxed from this path's end, and may not be in its lowest form.", "eV": {"r²SCAN+rVV10": 2.82, "HSE06-D3(BJ)": 2.68, "rev-vdW-DF2": 2.42, "RPBE": 1.85, "ωB97M-V": 2.68}, "agreement": "The slab's 4 methods with dispersion agree on the sign, and span 0.40 eV, or 14% of r²SCAN+rVV10's value. RPBE, without dispersion, has the same sign as r²SCAN+rVV10."}, {"quantity": "reaction energy once the surface has settled", "definition": "The same equation's energy, with the surface after in the lowest form that a separate search found for the ligand on that atom. It was relaxed by DFT, at a cutoff of 570 eV throughout, and no path to it was calculated. This record's doubts don't cover that form.", "eV": {"r²SCAN+rVV10": 1.27, "rev-vdW-DF2": 1.28, "RPBE": 1.87, "HSE06-D3(BJ)": 1.14, "ωB97M-V": 1.17}, "agreement": "The slab's 4 methods with dispersion agree on the sign, and span 0.14 eV, or 11% of r²SCAN+rVV10's value. RPBE, without dispersion, has the same sign as r²SCAN+rVV10."}], "notes": ["DFT also converged a saddle of a proposed path, at -0.07 eV from the reactants apart, which isn't on the path that is given."], "states": {"about": "All of these are r²SCAN+rVV10's, unless a key names another method. An atom's number is its place in the cell, and a bonded neighbour is any atom within about 1.3 times the sum of the covalent radii, which at a saddle can be a mere contact. Energies count from the surface before the step, with any arriving gas far away. A slab's gap and edges are those of the whole thin slab at its k-points, surface states and underside included, so they aren't the material's own. Where a molecule has no bound empty level, its LUMO is a state of its box. The dipole is the whole cell's, and is positive where its positive end is on top.", "in_order": [{"state": "the surface before the step", "is": "a minimum", "lengths_Å": {"F116–Al96": 1.84, "F116–Al104": 1.76}, "bonded_neighbours_Å": {"Al96": "F122 1.84, F115 1.84, F116 1.84, O74 1.88, O78 1.88, O83 1.88", "Al104": "F113 1.76, F116 1.76, F120 1.76, O79 1.92, O74 1.92, O73 1.92", "F116": "Al104 1.76, Al96 1.84"}, "bader_charges_e": {"Al96": 2.62, "Al104": 2.62, "F116": -0.89}, "gap_eV": {"r²SCAN+rVV10": 7.71, "HSE06-D3(BJ)": 8.7}, "band_edges_from_the_vacuum_eV": {"r²SCAN+rVV10": {"highest_filled": -9.32, "lowest_empty": -1.61}, "HSE06-D3(BJ)": {"highest_filled": -10.19, "lowest_empty": -1.5}}, "dipole_e_Å": -0.04}, {"state": "the arriving gas", "is": "a molecule of GaC₆H₁₈N₃", "lengths_Å": {"Ga127–N146": 1.81}, "bonded_neighbours_Å": {"Ga127": "N128 1.81, N137 1.81, N146 1.81", "N146": "C147 1.44, C148 1.44, Ga127 1.81"}, "bader_charges_e": {"Ga127": 1.65, "N146": -1.27}, "homo_lumo_gap_eV": {"r²SCAN+rVV10": 4.29, "HSE06-D3(BJ)": 4.8}}, {"state": "the adsorbed complex", "is": "a minimum off the path, the lowest that was found with the gas whole, which may lie at another site", "energy_eV": -0.65, "lengths_Å": {"Ga127–N146": 1.82, "Ga127–F116": 3.43, "Ga127–F115": 3.43}, "bonded_neighbours_Å": {"F115": "Al101 1.76, Al96 1.84", "F116": "Al104 1.76, Al96 1.84", "Ga127": "N128 1.82, N137 1.82, N146 1.82", "N146": "C147 1.45, C148 1.45, Ga127 1.82"}, "bader_charges_e": {"F115": -0.89, "F116": -0.89, "Ga127": 1.65, "N146": -1.26, "sum over the atoms from the gas": 0.05}, "gap_eV": {"r²SCAN+rVV10": 3.16, "HSE06-D3(BJ)": 3.92}, "dipole_e_Å": 0.01}, {"state": "the path's start", "is": "a minimum", "energy_eV": -0.13, "lengths_Å": {"N146–Al104": 1.92, "Ga127–F116": 2.77, "Ga127–N146": 1.99, "F116–Al96": 1.94, "F116–Al104": 1.7}, "other_bonds_since_the_reactants": "O73–Al104, O74–Al104 and O79–Al104 parted"}, {"state": "the path's end", "is": "no minimum, but the point to which the atoms were dragged", "energy_eV": 2.82, "lengths_Å": {"N146–Al104": 1.74, "Ga127–F116": 1.76, "Ga127–N146": 6.95, "F116–Al96": 9.2, "F116–Al104": 7.12}, "other_bonds_since_the_reactants": "Al104–F110 formed, and O73–Al104, O74–Al104, O79–Al104 and Al95–F110 parted"}, {"state": "the surface after the step", "is": "a minimum", "lengths_Å": {"N146–Al104": 1.74}, "bonded_neighbours_Å": {"Al96": "O74 1.75, O78 1.82, O83 1.86, F115 1.86, F122 1.86", "Al104": "F120 1.69, F113 1.73, F110 1.81, N146 1.74", "N146": "C148 1.45, C147 1.45, Al104 1.74"}, "bader_charges_e": {"Al96": 2.61, "Al104": 2.59, "N146": -1.55}, "gap_eV": {"r²SCAN+rVV10": 4.49, "HSE06-D3(BJ)": 5.33}, "band_edges_from_the_vacuum_eV": {"r²SCAN+rVV10": {"highest_filled": -5.67, "lowest_empty": -1.18}, "HSE06-D3(BJ)": {"highest_filled": -6.37, "lowest_empty": -1.04}}, "dipole_e_Å": 0.73, "other_bonds_since_the_reactants": "Al104–F110 formed, and O73–Al104, O74–Al104, O79–Al104 and Al95–F110 parted"}, {"state": "the leaving gas", "is": "a molecule of GaC₄H₁₂N₂F", "lengths_Å": {"Ga127–F116": 1.76}, "bonded_neighbours_Å": {"F116": "Ga127 1.76", "Ga127": "F116 1.76, N128 1.79, N137 1.79"}, "bader_charges_e": {"F116": -0.75, "Ga127": 1.75}, "homo_lumo_gap_eV": {"r²SCAN+rVV10": 4.15, "HSE06-D3(BJ)": 4.94}}]}, "structures": {"about": "Positions in Å of the reacting groups and the atoms that hold them, with the vacuum along +z. The minima and saddles are r²SCAN+rVV10's. The slab is periodic in its plane, so two bonded atoms may be printed a cell apart.", "the path's start": "O74 6.57 9.38 10.23; O78 5.80 6.69 10.23; O83 3.79 8.74 10.23; Al96 5.40 8.32 11.05; Al104 6.29 10.87 12.70; F110 8.84 12.82 12.32; F113 7.89 10.48 12.36; F115 4.23 7.47 12.29; F116 5.10 9.70 12.38; F120 5.84 12.47 12.40; F122 6.68 7.72 12.31; Ga127 5.12 9.17 15.10; N128 3.46 9.57 15.66; C129 2.80 8.71 16.62; C130 2.55 10.56 15.10; H131 3.51 8.01 17.06; H132 1.98 8.14 16.17; H133 2.38 9.31 17.44; H134 2.27 11.31 15.86; H135 1.63 10.08 14.74; H136 2.99 11.07 14.25; N137 5.81 7.54 15.45; C138 7.20 7.13 15.53; C139 4.92 6.41 15.21; H140 7.83 7.93 15.92; H141 7.61 6.80 14.57; H142 7.28 6.29 16.23; H143 4.93 5.74 16.08; H144 5.23 5.83 14.33; H145 3.90 6.74 15.04; N146 6.25 10.73 14.62; C147 7.63 10.54 15.16; C148 5.68 11.97 15.24; H149 8.25 11.42 14.93; H150 8.10 9.67 14.70; H151 7.60 10.41 16.24; H152 5.58 11.84 16.32; H153 4.70 12.19 14.82; H154 6.34 12.82 15.04", "the surface after the step": "O74 6.58 9.39 10.21; O78 5.80 6.67 10.22; O83 3.81 8.76 10.22; Al96 5.45 8.30 10.97; Al104 7.31 12.14 13.25; F110 8.72 12.96 12.45; F113 7.84 10.71 12.43; F115 4.30 7.75 12.32; F120 5.87 12.50 12.44; F122 6.68 7.75 12.26; N146 7.27 12.30 14.98; C147 8.42 11.97 15.82; C148 6.14 12.81 15.74; H149 8.78 12.85 16.36; H150 9.24 11.59 15.22; H151 8.16 11.21 16.56; H152 5.79 12.07 16.47; H153 5.31 13.05 15.08; H154 6.41 13.72 16.29"}, "notes_on_the_results": {"doubts": ["By the surface after the step, Al104 has lost 3 further bonds and risen 1.8 Å. So this path also pulls that atom from its site, and says little about the step at a more open one.", "This path leaves the surface 1.55 eV above its lowest form, so its reaction energy, and any rise to its products, overstate what the exchange has to cost."]}, "run_times": ["search for a molecule's low forms with the learned potential OrbMol-v2, 2 runs (20 to 28 atoms): 96 to 105 s each on 8 vCPUs (AMD EPYC, Intel Xeon).", "search for the step's paths with the learned potential PET-MAD and D3(BJ) (154 atoms): 4,603 s on 16 vCPUs (Intel Xeon).", "r²SCAN+rVV10 relaxation, with the learned potential PET-MAD choosing the steps, 7 runs (126 to 154 atoms): 31 to 208 s each on 16 vCPUs (AMD EPYC, Intel Xeon).", "r²SCAN+rVV10 single point, with a search for lower electronic states, 9 runs (126 to 154 atoms): 44 to 200 s each on 16 vCPUs (AMD EPYC, AMD EPYC 9755, Intel Xeon, Intel Xeon 6975P-C).", "r²SCAN+rVV10 relaxation of a molecule in the DFT code, with the learned potential PET-MAD choosing the steps (28 atoms): 31 s on 16 vCPUs (AMD EPYC).", "r²SCAN+rVV10 single point of a molecule in the DFT code, with a search for lower electronic states, 3 runs (20 to 28 atoms): 36 to 55 s each on 16 vCPUs (AMD EPYC, Intel Xeon).", "r²SCAN+rVV10 search for saddles and their ends in the DFT code, with the learned potential PET-MAD choosing the steps (154 atoms): 12,147 s on 16 vCPUs (Intel Xeon).", "r²SCAN+rVV10 relaxation of a molecule in the DFT code, with the learned potential PET-MAD choosing the steps, 2 runs (20 atoms): 36 to 44 s each on 8 vCPUs (AMD EPYC).", "r²SCAN+rVV10 single point of a molecule in the DFT code, with a search for lower electronic states, 2 runs (20 atoms): 37 to 134 s each on 8 vCPUs (AMD EPYC, Intel Xeon).", "rev-vdW-DF2 single point of a molecule in the DFT code, with a search for lower electronic states, 3 runs (20 to 28 atoms): 24 to 44 s each on 16 vCPUs (AMD EPYC, Intel Xeon).", "RPBE single point of a molecule in the DFT code, with a search for lower electronic states, 3 runs (20 to 28 atoms): 15 to 16 s each on 16 vCPUs (AMD EPYC).", "HSE06-D3(BJ) single point of a molecule in the DFT code, with a search for lower electronic states, 3 runs (20 to 28 atoms): 10 to 15 s each on one H200.", "ωB97M-V single point of a molecule in the DFT code, with a search for lower electronic states, 3 runs (20 to 28 atoms): 16 to 29 s each on one H200.", "rev-vdW-DF2 single point of a molecule in the DFT code, with a search for lower electronic states (20 atoms): 46 s on 8 vCPUs (Intel Xeon).", "RPBE single point of a molecule in the DFT code, with a search for lower electronic states (20 atoms): 25 s on 8 vCPUs (Intel Xeon).", "HSE06-D3(BJ) single point of a molecule in the DFT code, with a search for lower electronic states (20 atoms): 15 s on one H100.", "ωB97M-V single point of a molecule in the DFT code, with a search for lower electronic states (20 atoms): 16 s on one H100.", "rev-vdW-DF2 single point, with a search for lower electronic states, 2 runs (126 to 134 atoms): 33 to 80 s each on 16 vCPUs (AMD EPYC, AMD EPYC 9755).", "RPBE single point, with a search for lower electronic states, 2 runs (126 to 134 atoms): 27 to 39 s each on 16 vCPUs (AMD EPYC).", "HSE06-D3(BJ) single point, with a search for lower electronic states (126 atoms): 12 s on one H200.", "ωB97M-V single point, with a search for lower electronic states (126 atoms): 25 s on one H200.", "rev-vdW-DF2 single points on 2 structures in the DFT code, with a search for lower electronic states (154 atoms): 160 s on 16 vCPUs (AMD EPYC 9755).", "RPBE single points on 2 structures in the DFT code, with a search for lower electronic states (154 atoms): 93 s on 16 vCPUs (AMD EPYC 9755).", "HSE06-D3(BJ) single points on 2 structures in the DFT code, with a search for lower electronic states (154 atoms): 30 s on one H100.", "ωB97M-V single points on 2 structures in the DFT code, with a search for lower electronic states (154 atoms): 54 s on one H100.", "r²SCAN+rVV10 force constants by finite differences in the DFT code, 4 runs (28 to 154 atoms): 349 to 2,119 s each on 16 vCPUs (AMD EPYC, Intel Xeon).", "r²SCAN+rVV10 force constants by finite differences in the DFT code (20 atoms): 230 s on 8 vCPUs (Intel Xeon).", "search for bound states with the learned potential PET-MAD and D3(BJ) (154 atoms): 712 s on 16 vCPUs (Intel Xeon).", "search for low forms with the learned potential PET-MAD and D3(BJ) (134 atoms): 1,647 s on 16 vCPUs (AMD EPYC).", "HSE06-D3(BJ) single point, with a search for lower electronic states (134 atoms): 590 s on 16 vCPUs (AMD EPYC 9755).", "ωB97M-V single point, with a search for lower electronic states (134 atoms): 1,278 s on 16 vCPUs (Intel Xeon).", "r²SCAN+rVV10 relaxation of a molecule in the DFT code, with the learned potential OrbMol-v2 choosing the steps, 2 runs (20 to 28 atoms): 26 to 39 s each on 16 vCPUs (AMD EPYC)."]}